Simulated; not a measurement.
{"formula": "Sc3HfIn", "space_group": "P2_1/m", "property": "relaxed structure and formation energy", "method": {"name": "r²SCAN", "program": "dft", "known_error": "On alloys and other crystals with few anions or none in our tests, it missed measured formation enthalpies by 0.05 eV per atom and volumes by 1.5% on average. Its competing phases and elements may have used any of our builds. Put on one zero, their energies agreed within 0.13 meV per atom in nine of ten, but about one magnetic run in fifty ended in another state."}, "notes": ["A learned potential took the relaxation's first steps, and DFT finished it. No distortion of lower symmetry was looked for, except any that an order of spins or orbitals brings, so the crystal may be unstable against one.", "The values with spin–orbit coupling rest on a further run, with no atom moved and the spins started along c. All the others leave it out.", "The hull is built from a list of measured and predicted phases of these elements, in the same method. Most of those were relaxed by a learned potential and then loosely by DFT, which in a few left the potential's cell as it was.", "In our tests the cohesive energies of 22 transition metals missed by 0.4 eV per atom on average, and a compound carries its elements' errors in proportion.", "The states at the Fermi level are averaged over about 0.1 eV.", "A label such as Sc1 counts that element's sites, in the structure's order.", "The formation energy is relative to hcp Sc (ferromagnetic in r²SCAN, unlike the real metal; the moments lower that metal by about 40 meV per Sc atom), hcp Hf and tetragonal In.", "Our list of phases has no other structure of this formula, so none was compared.", "r²SCAN can give a metal moments that are too large, or that the real one lacks, and can choose the wrong order."], "caution": "Some of these results are doubtful; see the notes after them.", "structure": {"cell": {"a": 5.653, "b": 5.097, "c": 8.379, "beta": 107.94}, "sites": [["Sc", "2e", 0.1433, 0.25, 0.098], ["Sc", "2e", 0.3323, 0.25, 0.4997], ["Sc", "2e", 0.7502, 0.25, 0.2835], ["Hf", "2e", 0.5071, 0.25, 0.8932], ["In", "2e", 0.9151, 0.25, 0.6949]], "relaxed_in": "r²SCAN", "before_relaxation": {"source": "a calculated one from the Alexandria database", "space_group": "P2_1/m", "cell": {"a": 5.689, "b": 5.056, "c": 8.399, "beta": 108.09}, "sites": [["Sc", "2e", 0.1481, 0.25, 0.0999], ["Sc", "2e", 0.3328, 0.25, 0.5011], ["Sc", "2e", 0.7483, 0.25, 0.2837], ["Hf", "2e", 0.5093, 0.25, 0.8949], ["In", "2e", 0.9177, 0.25, 0.6942]]}}, "values": {"formation_energy_eV_per_atom": -0.229, "energy_above_hull_meV_per_atom": 76, "cohesive_energy_eV_per_atom": 4.4, "band_gap_eV": 0.0, "states_at_fermi_level_per_eV_per_atom": 0.8, "unenhanced_sommerfeld_coefficient_mJ_per_K2_per_mol_of_atoms": 1.89, "density_g_per_cm3": 6.19, "volume_Å3_per_atom": 22.97, "magnetic_order": "antiferromagnetic", "kind_of_order_is_decided_in_this_method": false, "net_moment_μB_per_formula_unit": 0.0, "formation_energy_with_spin_orbit_eV_per_atom": -0.233, "band_gap_with_spin_orbit_eV": 0.0, "states_at_fermi_level_with_spin_orbit_per_eV_per_atom": 0.81, "dimensions_of_bonding": 3, "is_polar": false, "nearest_neighbours_Å": {"Sc–Hf": 3.06, "Sc–In": 3.11}, "neighbours": {"Sc1": "4 Hf (1 at 3.06, 2 at 3.21 and 1 at 3.48 Å), 5 Sc at 3.08 to 3.30 Å and 3 In (2 at 3.16 and 1 at 3.22 Å) [anticuboctahedron]", "Sc2": "4 In (2 at 3.11, 1 at 3.20 and 1 at 3.26 Å), 1 Hf at 3.14 Å and 7 Sc at 3.18 to 3.39 Å [anticuboctahedron]", "Sc3": "3 Hf (2 at 3.08 and 1 at 3.13 Å), 6 Sc at 3.08 to 3.39 Å and 3 In (2 at 3.15 and 1 at 3.28 Å) [anticuboctahedron]", "Hf": "8 Sc at 3.06 to 3.48 Å, 2 Hf at 3.13 Å and 2 In at 3.23 and 3.25 Å [anticuboctahedron]", "In": "10 Sc at 3.11 to 3.28 Å and 2 Hf at 3.23 and 3.25 Å [anticuboctahedron]"}, "lowest_mixture_of_other_formulas": [{"formula": "Sc3In", "space_group": "P6_3/mmc", "share_of_atoms": 0.8, "formation_energy_eV_per_atom": -0.382, "structure_is_from": "the Materials Project"}, {"formula": "Hf", "share_of_atoms": 0.2}], "energy_above_that_mixture_meV_per_atom": 76}, "notes_on_the_results": {"notes": ["The magnetic order is undecided, since the lowest states are too close to rank with confidence."]}, "run_times": {"relaxation_and_ground_state": ["The learned potential PET-MAD, first guess at the structure, which DFT may not use (10 atoms): 12 s on 4 vCPUs (AMD EPYC).", "r²SCAN single point, 2 runs (10 atoms): 17 s (192 k-points, light settings) and 25 s (36 k-points, spin-polarised) on 4 vCPUs (Intel Xeon).", "r²SCAN single point, 38 runs (spin-polarised): from 16 s to 79 s (both of those: 20 atoms, 96 k-points, light settings) on 16 vCPUs, summing to 28 min.", "r²SCAN relaxation (10 atoms, 180 k-points, spin-polarised, 6 steps): 86 s on 16 vCPUs (Intel Xeon).", "r²SCAN single point with band energies (20 atoms, 210 k-points, bands at 161 k-points, spin-polarised): 7.3 min on 16 vCPUs (Intel Xeon).", "r²SCAN single point with density of states (20 atoms, 50 k-points, 400-point k-mesh for the density of states, spin-polarised): 69 s on 16 vCPUs (Intel Xeon).", "r²SCAN+SOC single point with density of states (20 atoms, 50 k-points, 400-point k-mesh for the density of states): 6.2 min on 16 vCPUs (Intel Xeon).", "Together these used 12 vCPU-hours."]}}